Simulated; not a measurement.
{"material": "amorphous C₈₁H₁₉ at 2.482 g/cm³", "nominal_atomic_percent": {"C": 81.0, "H": 19.0}, "how_its_cells_were_made": "Learned potentials (NEPs) cooled 6 melts of about 116 atoms (starting temperature 4000 K) at 35 to 140 K/ps, at the stated density. Of several coolings of each, the amorphous one of lowest energy was annealed by the learned potential PET-MAD. The amorphous ones were 6 from NEP89. VASP, in r²SCAN+rVV10 without spin, then relaxed each glass's atoms at 0 K. Springs hindered gas molecules from forming while it was hot. The density is an input. So fast a quench leaves far more dangling bonds than a real film has, and the composition may really crystallise or unmix.", "cells": 6, "density": {"method": "It's an input.", "g_per_cm3": 2.48}, "pressure": {"method": "The static pressure at that density, in r²SCAN+rVV10 by our DFT code.", "known_error": "It was within 1.5 GPa of VASP's in 19 films. It depends on the quench, and isn't a prediction of a deposited film's stress.", "gpa": 7.2}, "thermal_conductivity": {"method": "Calculated by the harmonic theory of Allen and Feldman, in r²SCAN+rVV10 without spin, by our plane-wave PAW DFT code. That relaxed each cell's atoms again at its volume, to 0.003 eV/Å, and found its force constants by perturbation theory, at 500 eV and the k-point (¼, ¼, ¼). They were interpolated to 4×4×4 wavevectors. The long-ranged forces of the Born charges are left out in every cell, where the filled and empty levels at that k-point, which may be a defect's, lie within 0.5 eV, and the levels there are smeared by 0.05 eV. A mode's diffusivity sums its couplings to the others by the heat flux, and we gave that sum's delta function a Gaussian's standard deviation of 2.7 to 2.9 meV, which is four spacings of the lower half of the modes. The modes have Bose–Einstein statistics, and the structure is frozen at every temperature. Anharmonicity, the long free paths of sound waves, any electrons' heat and a film's interfaces are left out.", "known_error": "It failed its check, and can read far too low. For 17 films of silicon nitride, silicon and carbon at room temperature, it gave a median 0.7 of the measured value, and 0.4 to 1.0 for eight in ten. It told them apart no better than one constant does. Hydrogenated silicon came out at a third of the measured value, and a bulk diamond-like carbon at under a tenth. Three carbon films read 0.8 to 1.5 at room temperature, and 0.4 to 0.9 at 100 K.", "numerical_tests": "In tests on ten networks' cells, more k-points moved the value at 300 K by 1% or less, and the Born charges' forces by up to 3%. Twice the atoms raised silicon's by 11%. VASP's force constants, with our own sum, agreed within about 1% in one cell.", "cautions": ["Some of these results are doubtful; see the notes after them."], "at_300_k_w_per_m_k": 1.71, "its_standard_error_over_the_cells": 0.04, "by_cell_at_300_k_w_per_m_k": {"1": 1.74, "2": 1.78, "3": 1.68, "4": 1.73, "5": 1.82, "6": 1.53}, "thermal_diffusivity_at_300_k_mm2_per_s": 0.897, "by_temperature_w_per_m_k": {"100 K": 0.424, "150 K": 0.777, "200 K": 1.13, "250 K": 1.44, "300 K": 1.71, "400 K": 2.12, "500 K": 2.4, "600 K": 2.58}, "notes_on_the_results": {"cautions": ["In cell 6, some interpolated modes away from Γ are imaginary, and are left out.", "In cells 2 and 5, halving or doubling the Gaussian changes the value at 300 K by 11 to 12%.", "In every cell, halving or doubling the Gaussian changes the value at 100 K by 27 to 36%."]}}, "minimum_thermal_conductivity": {"method": "Cahill and Pohl's formula, for comparison, with the speeds of sound from Voigt's averages of VASP's r²SCAN+rVV10 elastic constants. For those a learned potential proposed how the ions follow a strain.", "known_error": "For 17 films, the value at 300 K was a median 0.75 of the measured one, and 0.55 to 1.5 for eight in ten. It told them apart no better than one constant does.", "longitudinal_and_transverse_speeds_km_per_s": [13.1, 7.8], "at_300_k_w_per_m_k": 1.9, "at_high_temperature_w_per_m_k": 4.5}, "thermodynamics": {"method": "Our harmonic sums over the same r²SCAN+rVV10 modes of our DFT code, at constant volume.", "known_error": "They weren't checked against measurements. They leave out anharmonicity, expansion, the glass transition and the configurational entropy.", "heat_capacity_j_per_g_k": {"100 K": 0.103, "150 K": 0.241, "200 K": 0.409, "250 K": 0.589, "300 K": 0.769, "400 K": 1.1, "500 K": 1.37, "600 K": 1.58}, "vibrational_entropy_at_300_k_j_per_k_and_mole_of_atoms": 4.29, "zero_point_energy_mev_per_atom": 197.0}, "vibrations": {"method": "Our sums over the same harmonic r²SCAN+rVV10 modes and Allen–Feldman diffusivities of our DFT code, with the cells pooled. A participation ratio is 1 where all atoms share a mode's energy equally.", "known_error": "They weren't checked against measurements. In four cells of various glasses, VASP's wavenumbers agreed within about 5 cm⁻¹ (root mean square). So small a cell describes the lowest band poorly, and overstates a localised mode's participation ratio.", "columns": ["per cent of the modes", "their mean diffusivity in mm²/s", "per cent of the conductivity at 300 K", "their mean participation ratio at Γ"], "by_wavenumber_per_cm": {"0 to 200": [1.8, 2.625, 16.8, 0.29], "200 to 400": [8.7, 1.17, 31.0, 0.42], "400 to 600": [12.8, 0.877, 25.8, 0.45], "600 to 800": [15.4, 0.701, 16.8, 0.45], "800 to 1000": [13.0, 0.524, 6.5, 0.38], "1000 to 1200": [13.5, 0.305, 2.2, 0.32], "1200 to 1400": [17.2, 0.134, 0.7, 0.24], "1400 to 1600": [8.6, 0.05, 0.1, 0.11], "1600 to 1800": [2.6, 0.014, 0.0, 0.04], "2800 to 3000": [1.0, 0.0, 0.0, 0.01], "3000 to 3200": [3.5, 0.001, 0.0, 0.01], "3200 to 3400": [1.6, 0.001, 0.0, 0.01], "3400 to 3600": [0.1, 0.0, 0.0, 0.01]}}, "run_times": ["r²SCAN+rVV10 relaxation, perturbation theory and Allen–Feldman sums in our DFT code, 6 runs (115 to 116 atoms): 314 to 419 s each on 16 vCPUs (AMD EPYC)."]}